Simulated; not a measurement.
{"title": "C₂H₅* → C₂H₅(g), at a surface N adatom on otherwise H-covered AlN(0001)-2×2 with N adatoms", "sort": "desorption of a radical", "process": "epitaxy on AlN from the vapour, or its doping, pretreatment or contamination", "equation": "C₂H₅* → C₂H₅(g)", "surface": "H-covered AlN(0001)-2×2 with N adatoms: the face that ends in Al, with one adatom over a hollow and one rest atom in each 2×2 unit. Each dangling bond bears H, except at the reacting site. The site is an adatom and the nearest rest atom (N and Al), of which the first bears C₂H₅ and the second H. The step takes place at the first of those two atoms. In the equation, * marks a group on the surface.", "series": [{"series": "desorption of a radical, as the reaction changes (crystal: AlN; face: (0001)-2×2 with N adatoms; cover of the other sites: H; other atom's group: H)", "what_changes": "the reaction", "here": "C₂H₅* → C₂H₅(g), at a surface N adatom"}, {"series": "desorption of a radical, as the crystal changes (reaction: C₂H₅* → C₂H₅(g); face: (0001)-2×2 with N adatoms; cover of the other sites: H; other atom's group: H; at a surface N adatom)", "what_changes": "the crystal", "here": "AlN"}, {"series": "desorption of a radical, as the face changes (reaction: C₂H₅* → C₂H₅(g); crystal: AlN; cover of the other sites: H; other atom's group: H)", "what_changes": "the face", "here": "(0001)-2×2 with N adatoms, at a surface N adatom"}], "method": {"slab": "The slab has 8 atomic layers, and was built at the bulk's r²SCAN+rVV10 lattice constants. Its lowest two layers are held, as is the underside's ending of H on three dangling bonds in four and BF₃ on the fourth. The top's reconstruction and cover were chosen, and weren't tested against others. For this record DFT relaxed all but the 45 held atoms of the slab's 132 (Al₄₈B₃C₂H₁₉N₅₁F₉), in a periodic cell of 10.75 by 10.75 Å at 120° (1.00 nm²) that is 27.5 Å high.", "dft": "Plane-wave PAW DFT in our DFT code, with a cutoff of 570 eV (around which the plane waves fade out), a 2×2 mesh of k-points shifted from Γ by 0.5 and 0.5 of a step, Gaussian smearing of 0.02 eV and a dipole correction. Each gas is one molecule in a box, at the same cutoff. Structures were converged on r²SCAN+rVV10's own forces, to 0.03 eV/Å unless a doubt says otherwise, by our optimiser, in which a learned potential only chooses the next point. Each energy is then a single point with a search for lower electronic states, magnetic ones included. The values in HSE06-D3(BJ), rev-vdW-DF2, RPBE and ωB97M-V are such single points on r²SCAN+rVV10's structures, and not those methods' own minima or saddles. RPBE has no dispersion term, so can put a state that dispersion binds, as it does a large adsorbed molecule, far too high.", "search": "Where a state's sites or forms were searched, that was done with the potential PET-MAD (PET-MAD-S 1.6, learned from r²SCAN without spin), with D3(BJ) added. DFT relaxed the lowest few, and its lowest is given, passing over any that were seen to have split or swapped atoms. A lower form may exist."}, "known_errors": ["Too few measurements were found to check this sort of step. Against the measured barrier to methyl's desorption from GaAs(001), whose face and coverage needn't be ours, r²SCAN+rVV10 was 0.37 eV too low (19% of its size). On the same structures the error was 0.26 eV (13%) in HSE06-D3(BJ), 0.36 eV (18%) in rev-vdW-DF2, 0.74 eV (38%) in RPBE.", "On our structures, mostly of non-metals, VASP's single points repeated 133 of r²SCAN+rVV10's barriers to 0.008 eV on average (1% of their mean size), and 159 reaction energies to 0.012 eV (1%). A finer k-mesh moved such values by under 0.01 eV on average (under 1%), and by 0.17 eV at most.", "Energies are electronic ones, extrapolated to no smearing, with no zero-point, thermal or entropy terms and no spin–orbit coupling. They hold for this slab and coverage, and the slab's size wasn't varied for this case."], "values": [{"quantity": "desorption energy", "definition": "The energy that it takes to break the N–C bond and carry the radical to the gas, with the surface relaxed before and after. No path between the two was calculated.", "eV": {"r²SCAN+rVV10": 3.86, "HSE06-D3(BJ)": 4.2, "rev-vdW-DF2": 4.09, "RPBE": 3.46, "ωB97M-V": 4.32}, "agreement": "The slab's 4 methods with dispersion agree on the sign, and span 0.46 eV, or 12% of r²SCAN+rVV10's value. RPBE, without dispersion, has the same sign as r²SCAN+rVV10."}], "states": {"about": "All of these are r²SCAN+rVV10's, unless a key names another method. An atom's number is its place in the cell, and a bonded neighbour is any atom within about 1.3 times the sum of the covalent radii, which at a saddle can be a mere contact. Atoms' moments are Hirshfeld's. A slab's gap and edges are those of the whole thin slab at its k-points, surface states and underside included, so they aren't the material's own. Those points omit Γ, so they can overstate even the slab's gap, and serve only to compare states. Where a molecule has no bound empty level, its LUMO is a state of its box. The dipole is the whole cell's, and is positive where its positive end is on top.", "each": [{"state": "the surface before", "formula": "Al₄₈B₃C₂H₁₉N₅₁F₉", "forms_relaxed_by_dft": 2, "bonded_neighbours_Å": {"N119": "C126 1.48, Al7 2.00, Al6 2.01, Al10 2.02", "C126": "H132 1.10, H131 1.10, N119 1.48, C127 1.52"}, "bader_charges_e": {"N119": -1.92, "C126": 0.41}, "gap_eV": {"r²SCAN+rVV10": 3.93, "HSE06-D3(BJ)": 4.73}, "band_edges_from_the_vacuum_eV": {"r²SCAN+rVV10": {"highest_filled": -5.86, "lowest_empty": -1.93}, "HSE06-D3(BJ)": {"highest_filled": -6.44, "lowest_empty": -1.71}}, "dipole_e_Å": 1.13, "positions_Å": "Al6 3.49 3.27 16.15; Al7 1.09 4.66 16.15; Al10 3.49 6.05 16.15; N119 2.68 4.65 17.36; C126 2.70 4.73 18.84; C127 3.50 5.93 19.34; H131 1.68 4.80 19.24; H132 3.12 3.82 19.27"}, {"state": "the surface after", "formula": "Al₄₈B₃N₅₁H₁₄F₉", "forms_relaxed_by_dft": 2, "bonded_neighbours_Å": {"N119": "Al10 1.98, Al6 1.98, Al7 1.98"}, "bader_charges_e": {"N119": -1.69}, "moments_muB": {"cell": 1.0, "N119": 0.78}, "gap_eV": {"r²SCAN+rVV10": 2.18, "HSE06-D3(BJ)": 3.17}, "band_edges_from_the_vacuum_eV": {"r²SCAN+rVV10": {"highest_filled": -6.31, "lowest_empty": -4.14}, "HSE06-D3(BJ)": {"highest_filled": -6.85, "lowest_empty": -3.68}}, "dipole_e_Å": 0.94, "positions_Å": "Al6 3.51 3.24 16.15; Al7 1.06 4.66 16.15; Al10 3.51 6.07 16.15; N119 2.69 4.66 17.27"}, {"state": "C₂H₅ in the gas", "formula": "C₂H₅", "bonded_neighbours_Å": {"C1": "H7 1.08, H6 1.08, C2 1.48"}, "bader_charges_e": {"C1": -0.07}, "moments_muB": {"molecule": 1.0, "C1": 0.74}, "homo_lumo_gap_eV": {"r²SCAN+rVV10": 3.42, "HSE06-D3(BJ)": 4.01}}]}, "run_times": ["relaxations with the learned potential PET-MAD and D3(BJ), 2 runs (125 to 132 atoms): 46 to 75 s each on 8 vCPUs (AMD EPYC).", "r²SCAN+rVV10 relaxation in our DFT code, with the learned potential PET-MAD choosing the steps, 4 runs (125 to 132 atoms): 133 to 322 s each on 16 vCPUs (AMD EPYC, Intel Xeon).", "r²SCAN+rVV10 single point in our DFT code, with a search for lower electronic states, 4 runs (125 to 132 atoms): 146 to 224 s each on 16 vCPUs (Intel Xeon, Intel Xeon 6975P-C).", "rev-vdW-DF2 single point in our DFT code, with a search for lower electronic states, 2 runs (125 to 132 atoms): 139 to 232 s each on 16 vCPUs (AMD EPYC, Intel Xeon).", "RPBE single point in our DFT code, with a search for lower electronic states, 2 runs (125 to 132 atoms): 131 to 136 s each on 16 vCPUs (Intel Xeon).", "HSE06-D3(BJ) single point in our DFT code, with a search for lower electronic states (132 atoms): 24 s on one H100.", "ωB97M-V single point in our DFT code, with a search for lower electronic states, 2 runs (125 to 132 atoms): 3,479 to 4,974 s each on 16 vCPUs (Intel Xeon).", "HSE06-D3(BJ) single point in our DFT code, with a search for lower electronic states (125 atoms): 918 s on 16 vCPUs (Intel Xeon).", "r²SCAN+rVV10 relaxation of a molecule in our DFT code, with the learned potential PET-MAD choosing the steps (7 atoms): 103 s on 8 vCPUs (AMD EPYC).", "r²SCAN+rVV10 single point of a molecule in our DFT code, with a search for lower electronic states (7 atoms): 28 s on 8 vCPUs (AMD EPYC).", "rev-vdW-DF2 single point of a molecule in our DFT code, with a search for lower electronic states (7 atoms): 18 s on 8 vCPUs (AMD EPYC).", "RPBE single point of a molecule in our DFT code, with a search for lower electronic states (7 atoms): 11 s on 8 vCPUs (AMD EPYC).", "HSE06-D3(BJ) single point of a molecule in our DFT code, with a search for lower electronic states (7 atoms): 13 s on 8 vCPUs (AMD EPYC).", "ωB97M-V single point of a molecule in our DFT code, with a search for lower electronic states (7 atoms): 39 s on 8 vCPUs (AMD EPYC)."]}